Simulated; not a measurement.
{"formula": "Sc2Rh5CuB2", "space_group": "P4/mbm", "property": "Bader charges", "method": {"name": "r²SCAN, with Bader's analysis of the density", "program": "our DFT code", "known_error": "In our tests on over 100 crystals, our DFT code's and VASP's mean charges of an element differed by 0.01 e in the median, and by about 0.3 e at most, in perchlorates, where our DFT code's match a calculation with all the electrons."}, "notes": ["A Bader charge is not an oxidation state: in a salt it's usually smaller, and in an alloy it also counts how the atoms share the space.", "Our own script averages the atoms' charges, and gives any maximum of the density on a bond between two like atoms of a non-metal or metalloid to those atoms.", "Electrons between the atoms, as in an electride, count as an atom's unless the density has a maximum there."], "structure": {"cell": {"a": 9.216, "c": 3.049}, "sites": [["Sc", "4g", 0.1751, 0.6751, 0], ["Rh", "2c", 0, 0.5, 0.5], ["Rh", "8j", 0.0711, 0.2156, 0.5], ["Cu", "2a", 0, 0, 0], ["B", "4g", 0.373, 0.873, 0]], "relaxed_in": "r²SCAN", "starting_structure": "a calculated one from the Materials Cloud three-dimensional crystals database, as copied in the data set Massive Atomic Diversity"}, "values": {"mean_charges_e": {"Sc": 1.65, "Rh": -0.62, "Cu": 0.02, "B": -0.11}, "mean_basin_volumes_Å3": {"Sc": 9.7, "Rh": 16.7, "Cu": 11.7, "B": 7.4}}, "ground_state": {"method": "r²SCAN", "program": "our DFT code", "energy_above_hull_meV_per_atom": 0, "magnetic_order": "none"}, "run_times": {"this_property": ["Our DFT code, r²SCAN single point with Bader charges (20 atoms, 352 k-points): 17 s on 16 vCPUs (AMD EPYC)."]}}